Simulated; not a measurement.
{"formula": "CBr3F", "space_group": "Pnma", "property": "electric field gradients and quadrupole couplings", "method": {"name": "r²SCAN+rVV10", "program": "dft", "known_error": "In our tests on 74 crystals, 83 quadrupole couplings of various elements lay typically 10% from the measured ones, and within 25% four times in five, though small ones can be far off."}, "notes": ["The gradients are for atoms at rest. Vzz is the tensor's principal value of largest size. A coupling is the size of eQVzz/h, for the isotope's tabulated quadrupole moment Q (Stone, IAEA, INDC(NDS)-0833, 2021). A site's number counts its element's sites in the structure's order.", "The remaining notes are on the crystal's structure and ground state.", "In a crystal of molecules, the gap in r²SCAN+rVV10 was typically 35 to 45% narrower than by G₀W₀ in our tests."], "structure": {"cell": {"a": 8.381, "b": 9.61, "c": 6.27}, "sites": [["C", "4c", 0.065, 0.25, 0.1058], ["Br", "4c", 0.2094, 0.25, 0.8631], ["Br", "8d", 0.0946, 0.0831, 0.2756], ["F", "4c", 0.4156, 0.25, 0.4695]], "relaxed_in": "r²SCAN+rVV10", "starting_structure": "a calculated one from the Materials Project"}, "values": {"sites": {"C": {"Vzz_1e21_V_per_m2": 1.27, "asymmetry": 0.11}, "Br1": {"Vzz_1e21_V_per_m2": 83.7, "asymmetry": 0.02, "Vzz_axis": "towards a neighbouring C", "isotope": "79Br", "quadrupole_coupling_size_MHz": 625, "highest_NQR_line_MHz": 312}, "Br2": {"Vzz_1e21_V_per_m2": 85.5, "asymmetry": 0.01, "Vzz_axis": "towards a neighbouring C", "isotope": "79Br", "quadrupole_coupling_size_MHz": 639, "highest_NQR_line_MHz": 319}, "F": {"Vzz_1e21_V_per_m2": 28.8, "asymmetry": 0.02}}}, "ground_state": {"method": "r²SCAN+rVV10", "program": "dft", "energy_above_hull_meV_per_atom": 198, "magnetic_order": "none"}, "notes_on_the_results": {"notes": ["By Löwdin's projections, Br1's p orbital along the axis of Vzz holds 1.14 electrons, and the two across it 1.94 each on average; Br2's p orbital along the axis of Vzz holds 1.14 electrons, and the two across it 1.94 each on average. These counts move charge from anions to cations, so they compare only between sites with like neighbours, and to about 0.03 electron. In our tests such counts followed large changes of a gradient, but not always those of about 10%."]}, "run_times": {"this_property": ["r²SCAN+rVV10 single point with electric field gradients (20 atoms, 72 k-points): 8 s on 16 vCPUs (AMD EPYC).", "r²SCAN+rVV10 single point (20 atoms, 72 k-points): 13 s on 16 vCPUs (AMD EPYC).", "Together these used 5.6 vCPU-minutes."]}}